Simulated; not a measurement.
{"formula": "K2SeI2Br4", "space_group": "I4/m", "property": "Bader charges", "method": {"name": "r²SCAN+rVV10, with Bader's analysis of the density", "program": "our DFT code", "known_error": "In our tests on over 100 crystals, our DFT code's and VASP's mean charges of an element differed by 0.01 e in the median, and by about 0.3 e at most, in perchlorates, where our DFT code's match a calculation with all the electrons."}, "notes": ["A Bader charge is not an oxidation state: in a salt it's usually smaller, and in an alloy it also counts how the atoms share the space.", "Our own script averages the atoms' charges, and gives any maximum of the density on a bond between two like atoms of a non-metal or metalloid to those atoms.", "The values leave out spin–orbit coupling.", "The remaining notes are on the crystal's structure and ground state.", "The gap of a halide in r²SCAN+rVV10 is typically 25 to 35% too narrow, by our tests.", "With spin–orbit coupling a gap in r²SCAN+rVV10 is usually too narrow, so it needn't be nearer the real one than the gap without."], "values": {"mean_charges_e": {"K": 0.86, "Se": 0.7, "I": -0.33, "Br": -0.44}, "mean_basin_volumes_Å3": {"K": 22.6, "Se": 16.7, "I": 46.2, "Br": 36.5}}, "structure": {"cell": {"a": 7.31, "c": 11.234}, "sites": [["K", "4d", 0, 0.5, 0.25], ["Se", "2a", 0, 0, 0], ["I", "4e", 0, 0, 0.2499], ["Br", "8h", 0.1882, 0.3, 0]], "relaxed_in": "r²SCAN+rVV10", "starting_structure": "a calculated one, made by putting other elements into a structure from the Materials Project or the Crystallography Open Database and relaxing it with the learned potential PET-OMat"}, "ground_state": {"method": "r²SCAN+rVV10", "program": "our DFT code", "energy_above_hull_meV_per_atom": 30, "magnetic_order": "none"}, "repeats": [{"of": "Bader's analysis", "report": ["The program critic2 divided VASP's r²SCAN+rVV10 density of our DFT code's structure among the atoms by Bader's method.", "Bader charges, in e, as each element's mean: K +0.86, Se +0.70, I −0.33 and Br −0.44."]}], "run_times": {"this_property": ["Our DFT code, r²SCAN+rVV10 single point with Bader charges (9 atoms, 5×5×5 k-mesh): 42 s on 4 vCPUs (Intel Xeon)."]}}